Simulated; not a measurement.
{"formula": "K2LiInF6", "space_group": "Fm-3m", "property": "band gap", "method": {"name": "HSE06, without phonons or spin–orbit coupling, but for the values that name the coupling", "program": "dft"}, "structure": {"cell": {"a": 8.207}, "sites": [["K", "8c", 0.25, 0.25, 0.25], ["Li", "4a", 0, 0, 0], ["In", "4b", 0.5, 0.5, 0.5], ["F", "24e", 0.2477, 0, 0]], "relaxed_in": "r²SCAN", "starting_structure": "a calculated one from the Materials Project"}, "values": {"band_gap_eV": 7.87, "gap_type": "direct", "valence_top_at": "Γ", "conduction_bottom_at": "Γ", "least_direct_gap_eV": 7.87, "band_gap_with_spin_orbit_eV": 7.86}, "ground_state": {"method": "r²SCAN", "program": "dft", "energy_above_hull_meV_per_atom": 0, "band_gap_eV": 6.54, "magnetic_order": "none"}, "notes_on_the_results": {"notes": ["The gap with spin–orbit coupling is HSE06's, less the 0.01 eV that the coupling takes from the gap in r²SCAN on this structure."], "on_the_method": {"known_error": "In our tests on 19 halides to which it gave over 6 eV, HSE06 was 2 eV narrower than the measured gap on average."}}, "run_times": {"this_property": ["HSE06 single point (10 atoms, 4×4×4 k-mesh): 11 s on 16 vCPUs (AMD EPYC).", "r²SCAN+SOC single point with band energies (10 atoms, 4×4×4 k-mesh, with a search for the band edges over many further k-points): 6 s on 16 vCPUs (Intel Xeon).", "Together these used 4.5 vCPU-minutes.", "Of these, the runs added for a study of the band edges with spin–orbit coupling (methods run: r²SCAN+SOC) used 96 vCPU-seconds.", "A calculation may also rest on runs that weren't added for it."]}}